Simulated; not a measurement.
{"formula": "K3Mn2I2Cl5", "space_group": "I4/mmm", "property": "magnetic ground state among collinear orders", "method": {"name": "r²SCAN+U+rVV10 (U = 1.7 eV on Mn)", "program": "dft", "known_error": "On oxides and halides with a U in our tests, it told rightly whether a magnet has a net moment or is an antiferromagnet in 158 of 184, missed measured ordered moments by 0.3 μB on average, and gave an order to 10 of 11 that really have none. Its competing phases and elements may have used any of our builds. Put on one zero, their energies agreed within 0.13 meV per atom in nine of ten, but about one magnetic run in fifty ended in another state."}, "notes": ["The moments are spins alone, and a site's is that within a sphere whose radius is about 0.4 of its atom's shortest bond.", "The values with spin–orbit coupling rest on a further run, with no atom moved and the spins started along c. All the others leave it out.", "In our tests on five chlorides and bromides, the gap in r²SCAN with a U was up to 1.5 eV too narrow.", "With spin–orbit coupling a gap in r²SCAN+U+rVV10 is usually too narrow, so it needn't be nearer the real one than the gap without."], "caution": "Some of these results are doubtful; see the notes after them.", "structure": {"cell": {"a": 5.034, "c": 27.229}, "sites": [["K", "2a", 0, 0, 0], ["K", "4e", 0, 0, 0.1701], ["Mn", "4e", 0, 0, 0.4068], ["I", "4e", 0, 0, 0.3018], ["Cl", "2b", 0, 0, 0.5], ["Cl", "8g", 0, 0.5, 0.0889]], "relaxed_in": "r²SCAN+U+rVV10 (U = 1.7 eV on Mn)", "starting_structure": "a calculated one from the Alexandria database"}, "values": {"magnetic_order": "antiferromagnetic", "kind_of_order_is_decided_in_this_method": true, "net_moment_μB_per_formula_unit": 0.0, "site_moments_μB": {"Mn": [4.45, -4.45]}, "with_spin_orbit": {"sizes_of_spin_moments_μB": {"Mn": 4.45}}, "without_it_on_the_same_k_points": {"sizes_of_spin_moments_μB": {"Mn": 4.45}}, "list_of_orders": [{"order": "the ground state's order (spins opposed in all of the Mn–Mn pairs at 5.03 Å, all at 5.08 Å and half at 9.25 Å)", "energy_meV_per_magnetic_atom": -36}, {"order": "spins opposed in all of the Mn–Mn pairs at 5.03 Å, none at 5.08 Å and half at 9.25 Å", "energy_meV_per_magnetic_atom": -31}, {"order": "spins opposed in half of the Mn–Mn pairs at 5.03 Å, all at 5.08 Å and half at 9.25 Å", "energy_meV_per_magnetic_atom": -24}, {"order": "spins opposed in half of the Mn–Mn pairs at 5.03 Å, none at 5.08 Å and half at 9.25 Å", "energy_meV_per_magnetic_atom": -16.9}, {"order": "parallel spins", "energy_meV_per_magnetic_atom": 0}]}, "ground_state": {"method": "r²SCAN+U+rVV10", "program": "dft", "energy_above_hull_meV_per_atom": 2}, "notes_on_the_results": {"notes": ["By their coarse meshes of k-points, the list's energies can be several meV off.", "Spins are opposed in all of the Mn–Mn pairs at 5.03 Å and in all at 5.08 Å. The pairs that Cl bridges at over 140° are Mn–Cl–Mn at 5.03 Å (175°) and 5.08 Å (180°), all opposed.", "This is the lowest state found from eight collinear starts. The list's distances and energies, per Mn, are from rougher runs with fewer k-points, on the structure relaxed from parallel spins. With the full k-points, and relaxed only where that promised a gain, this state lies 36 meV per Mn below parallel spins. Relaxing this order promised next to no gain, so its structure is the one to which the parallel start relaxed. The list leaves out further states, from −9.3 up."]}}